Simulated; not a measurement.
{"formula": "MgZnTe2", "space_group": "I-42d", "property": "point defect", "of": {"defect": "interstitial Te"}, "method": {"name": "r²SCAN+rVV10 supercell at one k-point, searched from several starting structures in PBEsol, corrected for its size, and set against HSE06's band edges", "program": "VASP 6.6.1, with our DFT code for the band edges and the permittivity, and pydefect 0.10.1 for the correction", "known_error": "This sort of defect wasn't checked systematically, but donors' levels deeper than 0.1 eV were 0.4 eV from measured ones on average, and anion vacancies' 0.6 eV; formation energies were 0.5 eV off for Schottky and Frenkel pairs, nearly all in halides, and a like calculation of neutral oxygen vacancies was 0.8 eV off."}, "notes": ["Charges from +2 to −2 were calculated, in a supercell of 48 atoms whose images lie 11.7 Å apart. There, at one mean-value k-point, away from Γ, VASP relaxed 16 defect structures with PBEsol, and then, with r²SCAN+rVV10, the best at each charge that the defect held. A relaxation stops, often at its first step in the second functional, once it is predicted to gain under 4 meV more in the first or 8 meV in the second, and that gain is counted. One that runs out of steps may have up to 50 meV left. The size correction (after Kumagai and Oba) uses a static permittivity of 8.6 to 8.7 by axis.", "The remaining notes are on the crystal's structure and ground state.", "The gap in r²SCAN+rVV10 is typically 20 to 30% too narrow, by our tests.", "With spin–orbit coupling a gap in r²SCAN+rVV10 is usually too narrow, so it needn't be nearer the real one than the gap without."], "structure": {"cell": {"a": 6.289, "c": 12.42}, "sites": [["Mg", "4a", 0, 0, 0], ["Zn", "4b", 0, 0, 0.5], ["Te", "8d", 0.2686, 0.25, 0.125]], "relaxed_in": "r²SCAN+rVV10", "starting_structure": "a calculated one from the Alexandria database"}, "values": {"host_band_gap_eV": 2.79, "stable_charges": [2, 0, -1, -2], "further_charges_may_be_stable": true, "transition_levels": [{"charges": "+2/0", "above_valence_band_eV": 0.29, "below_conduction_band_eV": 2.5}, {"charges": "0/-1", "above_valence_band_eV": 2.47, "below_conduction_band_eV": 0.32}, {"charges": "-1/-2", "above_valence_band_eV": 2.63, "below_conduction_band_eV": 0.16}], "formation_energy_with_fermi_level_at_valence_band_top_eV": {"+2": 1.29, "+1": 1.64, "0": 1.88, "-1": 4.35, "-2": 6.97}, "formation_energy_with_fermi_level_in_mid_gap_eV": 1.88, "growth_for_these_energies": {"favours_the_defect": "most", "chemical_potentials_from_elements_at_0_K_eV": {"Te": -0.09}, "in_equilibrium_with": ["the phases into which the crystal would decompose, in its place", "solid MgTe from the Materials Project", "solid MgTe₂ from the Materials Project"]}, "opposite_growth": {"chemical_potentials_from_elements_at_0_K_eV": {"Te": -1.07}, "in_equilibrium_with": ["the phases into which the crystal would decompose, in its place", "elemental Zn", "solid ZnTe from the Materials Project"], "adds_to_formation_energy_eV": 0.98}, "unpaired_electrons": {"+2": 0, "0": 0, "-1": 1, "-2": 0}, "capture_of_a_carrier": {"charge_before": 2, "captures": "electron", "zero_phonon_line_eV": 2.44, "relaxation_energy_eV": 0.92, "mean_phonon_energy_meV": null, "huang_rhys_factor": null, "classical_barrier_to_nonradiative_capture_eV": null, "emission_peak_if_radiative_eV": 1.52, "emission_width_at_300_K_eV": 0.52}}, "ground_state": {"method": "r²SCAN+rVV10", "program": "our DFT code", "energy_above_hull_meV_per_atom": 16, "magnetic_order": "none"}, "notes_on_the_results": {"notes": ["Aligned by the mean electrostatic potential, HSE06's valence-band top lies 0.27 eV below r²SCAN+rVV10's, and its conduction-band bottom 0.09 eV above r²SCAN+rVV10's, whose gap is 2.43 eV with the supercell's settings. These values leave out spin–orbit coupling, which narrows the ground state's gap by 0.26 eV. Unless it is said below, a deep level stays put while those edges move, so its depth changes by that edge's shift.", "The level (+2/0) takes more than one electron at once, but there the charge +1 lies 0.06 eV higher, so near that a negative U isn't shown.", "At a charge of −2, it has 1 Zn at 2.56 Å and 3 Mg at 2.73 to 2.85 Å, and 2 Te atoms have moved 0.9 to 1.1 Å away from it. At a charge of −1, with one unpaired electron and 70% of the atoms' spin on two Te, it has 1 Zn at 2.55 Å and 3 Mg at 2.81 to 3.20 Å, and one Te atom has moved 1.5 Å away from it. At a charge of 0, it has 1 Zn at 2.57 Å, 1 Te at 2.74 Å and 2 Mg at 2.88 to 2.95 Å, and one Te atom has moved 1.4 Å away from it. At a charge of +2, it has 3 Te at 2.86 to 3.23 Å and 1 Mg at 2.91 Å, and one Mg atom has moved 2.1 Å away from it.", "These energies put the crystal 16 meV per atom above its competing phases of other formulas, which is within the functional's error, so it is taken as level with them, which narrows the chemical potentials' range or fixes them. From its element at 0 K, whatever else that would form, it costs 0.09 eV less.", "At a charge of +2 the defect can capture an electron from the conduction-band bottom, which frees 2.44 eV. The atoms then rearrange, by 65.9 amu^½ Å in mass-weighted distance, and give 0.92 eV to phonons, so the emission peaks at 1.52 eV. Of that relaxation, 0.07 eV is the correction for the cell's size, mostly for the ions' polarisation beyond it. The motion and its forces are only those within the cell. An atom moves by 1.5 Å or more, so that distance is too long if a like site lies nearer. By the forces that set off that motion, the phonons' mean energy is 12 meV, and so the Huang–Rhys factor is 78. That makes the band 0.25 eV wide at half its height in the cold, and 0.52 eV at 300 K. The two states' parabolas cross 0.63 eV up, which is the classical barrier to capture without light. Any error in HSE06's gap passes into these energies. This capture is at the level (+2/+1), 0.35 eV above the valence-band top and 2.44 eV below the conduction-band bottom. That isn't among the levels above, since the state at a charge of +1 misses being stable by 0.06 eV where it comes nearest. In that state, with one unpaired electron and 69% of the atoms' spin on three Te, it has 1 Zn at 2.63 Å, 1 Te at 2.70 Å and 2 Mg at 2.99 Å, and one Te atom has moved 1.4 Å away from it. One pair of parabolas doesn't describe so long a move, so the phonons' energy, the Huang–Rhys factor and the barrier can't be trusted. In our tests in GaN, this method's emission peaks were 0.15 to 0.9 eV too low.", "At a charge of −2 at least one starting structure didn't settle, or rearranged the whole cell, and is left out. That near the valence-band top, and at so high a charge, (+2/0) may not lie in the gap at all, given the error of the correction for the cell's size. That near the conduction-band bottom, and at so high a charge, (−1/−2) may not lie in the gap at all, given the error of the correction for the cell's size.", "The charge −1 is stable by only 0.08 eV, which is within this method's error, so it may not be stable at all. Each charge's spin was chosen at a k-point that splits degenerate levels, and in PBEsol unless another came close there, so a higher one may be the true one. Only its likeliest places were calculated, so a lower one may have been missed. At a charge of +2 it has pushed one Mg so far that it may have taken that atom's site, and left that atom as the interstitial. The two may then cost less apart. Only the nearest neighbours are listed, so longer bonds may be left out. HSE06 often makes so wide a gap too narrow, by a few tenths of an eV or, in the widest, by over 2 eV, so levels may lie further from one edge or both than is given, and one just inside the true gap may be missed. The edges' error also passes into the formation energies of charged states, and of those with a shallow or localised carrier."]}, "run_times": {"this_property": ["Our DFT code, r²SCAN single point, 2 runs (8 atoms): 8 s (36 k-points) and 10 s (147 k-points) on 4 vCPUs (AMD EPYC).", "Our DFT code, r²SCAN single point with band energies, 3 runs (8 atoms): from 8 s (36 k-points, bands at 3 k-points) to 14 s (36 k-points, bands at 39 k-points) on 4 vCPUs (AMD EPYC), summing to 34 s.", "Our DFT code, HSE06 single point with band energies (8 atoms, 75 k-points, bands at 3 k-points): 77 s on 16 vCPUs (AMD EPYC).", "Our DFT code, r²SCAN DFPT Γ-point phonons, permittivity and Born charges with their ground state (8 atoms, 75 k-points, further k-points of its own for the field's response): 46 s on 16 vCPUs (AMD EPYC).", "pydefect, finite-size charge corrections, 24 runs: 2 to 4 s each on 4 vCPUs (Intel Xeon), summing to 60 s.", "Its runs, timed or not, include those on the perfect crystal, and any on an element, but not those behind its hull of competing phases."]}}